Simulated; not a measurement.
{"film": "amorphous Al₂O₃", "guest": "Ni", "method": "Plane-wave PAW DFT in our DFT code, at Γ, in fixed periodic cells with one added atom of the guest. Many starts were proposed by a learned potential, and r²SCAN found every structure here, with a cutoff of 330 eV, coarse grids and a held total spin. Energies are single points at those structures, with a free spin and the program's search for lower electronic states, in r²SCAN, r²SCAN+rVV10 and PBEsol at 570 eV, and in HSE06 and DD-PBE0 at 510 eV. (The cutoffs are smooth, and the program's warnings quote their upper ends, 10% higher.) Another method may prefer another site, spin or path than r²SCAN's. DD-PBE0 is PBE0 with 1/ε∞ of exact exchange, here 0.36. A full shell with a wide gap was tested for a magnetic state only in r²SCAN. There is no spin–orbit coupling, and no thermal or zero-point term. A cell's highest filled and lowest empty Kohn–Sham levels are given where they lie at the guest, shifted for its images, which can put them outside the gap.", "cells": "The film is modelled by 6 periodic cells, with no surface, which were chosen from 8 for a low energy and a wide gap. First the learned potential PET-MAD-S 1.6 quenched them from the melt at a median rate of about 60 K/ps, with springs to keep hot anions from pairing. r²SCAN, in an earlier build of our DFT code, then aged each by keeping whichever of over 100 local disturbances lowered it, and r²SCAN+rVV10 relaxed it to zero stress. This record uses 4 of them.", "check_against_measurements": "We found no measured energy of solution or charge level to check these against. Ten ions' bonds in silica, two silicate glasses and As₂Se₃ were a mean of 3.7% from those in X-ray absorption, and mostly too long, which missed our mark of 3%. The measured ions have compensating charges nearby, which these lack, and six are in a glass of another composition.", "known_errors": "Cells scatter by a median 0.14 eV, and in 10 trials another seed's first search moved the stablest energy by a mean of 0.15 eV (each about 6% of a typical one), and at worst by 0.65 eV. In cells four times as large, 9 energies at charge +1 moved by a mean of 0.02 eV (about 1%), 16 at +2 by 0.10 eV (2%), and 10 at higher charges by 0.25 eV (5%), and at worst by 0.53 eV. About a tenth of charged sites have a potential that is centred away from the guest, and can be further off. VASP's r²SCAN, at the same structures, differed from 21 energies of solution by a mean of 0.04 eV (1.5%). A search twice as hard found a site over 0.1 eV lower for 16 of 81 charges, and ended that much higher for 3. Real films have rarer and deeper sites, and other defects, than a few small cells do, and their density may differ.", "film_alone": {"atoms_in_a_cell": {"Al": 44, "O": 66}, "density_g_per_cm3": 3.18, "r²SCAN_permittivity_at_Γ_as_a_median_of_three_cells": {"static": 7.99, "optical": 2.79}, "gap_at_Γ_eV": {"r²SCAN": 4.46, "r²SCAN+rVV10": 4.38, "PBEsol": 3.7, "HSE06": 5.53, "DD-PBE0": 7.41}}, "definitions": "An energy of solution is that of moving one atom from its own crystal (ferromagnetic fcc Ni, relaxed in each semilocal method on a dense mesh), or from the vacuum, to the lowest site found in a cell. Any electrons go to or from the middle of that method's gap. A real contact sets another Fermi level, and each eV higher adds the charge × 1 eV, so a negative energy needn't mean that the metal dissolves. A charge is the whole cell's, and needn't be the guest's oxidation state. Its images are corrected by Kumagai and Oba's scheme. Charges from −1 to +3 were tried. A learned potential relaxed over 100 starts in a cell, in its voids and its bonds, and at each charge r²SCAN relaxed the lowest few and some others. In cell 1 r²SCAN also started from low sites found there for Al, Pb and Zr. In cell 2 r²SCAN also started from low sites found there for Ga, Co and Fe. In cell 3 r²SCAN also started from low sites found there for Mo, V, Nb and Co. In cell 4 r²SCAN also started from low sites found there for Pd, Ta and W. The guest replaces no atom, so a slow reaction with the film could end lower. A charge has values only if r²SCAN leaves no loose electron, hole or spin in the film in at least half of the cells, though the film's own bonds may take up or give a pair of electrons. A level under 0 or over the gap lies in a band. Two of the film's atoms count as bonded up to 0.33 Å over their covalent radii's sum, unless both are Si, Ge, B or P and they share two or more N, O or C neighbours. A bond is listed as broken or made only if their distance also changes by over 0.5 Å, and a metal's contacts with metals, Si or Ge aren't listed.", "stablest_charge_at_mid-gap": {"r²SCAN": "+2", "r²SCAN+rVV10": "+2", "PBEsol": "+1", "HSE06": "+2", "DD-PBE0": "+2"}, "its_mean_energy_of_solution_eV": {"from_its_crystal": {"r²SCAN": 0.78, "r²SCAN+rVV10": 0.67, "PBEsol": 1.56}, "from_the_free_atom": {"r²SCAN": -3.81, "r²SCAN+rVV10": -4.18, "PBEsol": -3.9, "HSE06": -4.03, "DD-PBE0": -4.63}}, "references'_moments_μB": {"the_free_atom": 2.0, "an_atom_of_its_crystal": {"r²SCAN": 0.7, "r²SCAN+rVV10": 0.7, "PBEsol": 0.6}}, "mean_charge_levels_over_the_valence_edge_eV": {"r²SCAN": {"+3/+2": -0.31, "+2/+1": 2.69, "+1/0": 3.43, "0/−1": 3.98}, "r²SCAN+rVV10": {"+3/+2": -0.27, "+2/+1": 2.66, "+1/0": 3.42, "0/−1": 3.94}, "PBEsol": {"+3/+2": 0.06, "+2/+1": 1.74, "+1/0": 2.59, "0/−1": 3.87}, "HSE06": {"+3/+2": -0.08, "+2/+1": 3.67, "+1/0": 4.61, "0/−1": 4.71}, "DD-PBE0": {"+3/+2": 0.49, "+2/+1": 5.16, "+1/−1": 5.89}}, "methods_agree_on": {"the_stablest_charge": false, "the_sign_from_its_crystal": true, "the_sign_from_the_free_atom": true}, "by_charge": {"−1": {"mean_from_its_crystal_eV": {"r²SCAN": 4.18, "r²SCAN+rVV10": 4.11, "PBEsol": 4.32}, "mean_from_the_free_atom_eV": {"r²SCAN": -0.41, "r²SCAN+rVV10": -0.73, "PBEsol": -1.14, "HSE06": 0.65, "DD-PBE0": 1.19}, "r²SCAN_lowest_sites": {"cell 1": {"from_its_crystal_eV": 4.5, "charge_correction_in_that_eV": 0.17, "film's_bonds_changed": {"broken": {"Al–O": 1}, "made": {"Al–O": 1}}, "neighbours_Å": "O 2.05, O 2.22, Al 2.43, Al 2.45, Al 2.89", "guest's_Bader_charge_e": -0.57, "cell's_moment_μB": 1.0, "guest's_Hirshfeld_moment_μB": 0.94, "highest_filled_level": {"over_the_film's_valence_edge_eV": 2.75, "share_on_the_guest": 0.88}, "lowest_empty_level": {"over_the_film's_valence_edge_eV": 4.18, "share_on_the_guest": 0.83}}, "cell 2": {"from_its_crystal_eV": 4.16, "charge_correction_in_that_eV": 0.27, "film's_bonds_changed": {"broken": {"Al–O": 12}, "made": {"Al–O": 10}}, "neighbours_Å": "O 1.99, O 2.25, Al 2.31, O 2.35", "guest's_Bader_charge_e": -0.38, "cell's_moment_μB": 1.0, "guest's_Hirshfeld_moment_μB": 0.96, "highest_filled_level": {"over_the_film's_valence_edge_eV": 3.92, "share_on_the_guest": 0.81}}, "cell 3": {"from_its_crystal_eV": 3.96, "charge_correction_in_that_eV": 0.19, "film's_bonds_changed": {"made": {"Al–O": 1}}, "guest's_Bader_charge_e": -0.58, "cell's_moment_μB": 1.0, "guest's_Hirshfeld_moment_μB": 0.92, "highest_filled_level": {"over_the_film's_valence_edge_eV": 3.07, "share_on_the_guest": 0.88}, "lowest_empty_level": {"over_the_film's_valence_edge_eV": 4.66, "share_on_the_guest": 0.69}}, "cell 4": {"charge_correction_in_that_eV": 0.17, "film's_bonds_changed": {"broken": {"Al–O": 2}, "made": {"Al–O": 1}}, "neighbours_Å": "O 1.84, O 1.98, Al 2.39, Al 2.42, Al 2.58", "guest's_Bader_charge_e": -0.59, "cell's_moment_μB": 1.0, "guest's_Hirshfeld_moment_μB": 0.77, "highest_filled_level": {"over_the_film's_valence_edge_eV": 2.54, "share_on_the_guest": 0.34}, "lowest_empty_level": {"over_the_film's_valence_edge_eV": 4.11, "share_on_the_guest": 0.66}}}}, "0": {"mean_from_its_crystal_eV": {"r²SCAN": 2.44, "r²SCAN+rVV10": 2.36, "PBEsol": 2.3}, "mean_from_the_free_atom_eV": {"r²SCAN": -2.15, "r²SCAN+rVV10": -2.48, "PBEsol": -3.16, "HSE06": -1.29, "DD-PBE0": -0.79}, "r²SCAN_lowest_sites": {"cell 1": {"from_its_crystal_eV": 2.44, "film's_bonds_changed": "none", "neighbours_Å": "O 1.87, O 1.89, Al 2.22", "guest's_Bader_charge_e": -0.01, "cell's_moment_μB": 0, "highest_filled_level": {"over_the_film's_valence_edge_eV": 2.89, "share_on_the_guest": 0.92}, "atoms_within_3.6_Å_of_the_guest_xyz": "O 1.64 -0.89 -0.15; O -1.84 0.26 0.38; Al 0.23 -2.20 0.21; Al -1.81 0.37 2.27; Al -2.58 1.09 -1.05; O -0.23 1.11 2.87; O -1.60 -2.61 0.37; Al -2.78 -1.33 -0.22; O 1.42 2.81 -0.46; O -1.22 -1.33 2.66; Al 2.94 -0.53 1.21; Al 2.62 -0.78 -1.78; O -2.00 0.69 -2.67; O 0.79 -2.81 1.76; O 3.00 0.99 -1.63; O 0.30 -3.39 -1.09"}, "cell 2": {"from_its_crystal_eV": 2.45, "film's_bonds_changed": {"broken": {"Al–O": 1}, "made": {"Al–O": 1}}, "neighbours_Å": "O 1.92, O 1.95, Al 2.31, Al 2.75", "guest's_Bader_charge_e": -0.0, "cell's_moment_μB": 0, "highest_filled_level": {"over_the_film's_valence_edge_eV": 2.57, "share_on_the_guest": 0.9}}, "cell 3": {"from_its_crystal_eV": 2.35, "film's_bonds_changed": {"broken": {"Al–O": 1}}, "neighbours_Å": "O 1.87, O 1.90, Al 2.35, O 2.47", "guest's_Bader_charge_e": -0.02, "cell's_moment_μB": 0, "highest_filled_level": {"over_the_film's_valence_edge_eV": 2.67, "share_on_the_guest": 0.87}}, "cell 4": {"film's_bonds_changed": "none", "neighbours_Å": "O 1.79, O 1.81", "guest's_Bader_charge_e": -0.08, "cell's_moment_μB": 0, "highest_filled_level": {"over_the_film's_valence_edge_eV": 2.48, "share_on_the_guest": 0.85}}}}, "+2": {"mean_from_its_crystal_eV": {"r²SCAN": 0.78, "r²SCAN+rVV10": 0.67, "PBEsol": 1.68}, "mean_from_the_free_atom_eV": {"r²SCAN": -3.81, "r²SCAN+rVV10": -4.18, "PBEsol": -3.78, "HSE06": -4.03, "DD-PBE0": -4.63}, "r²SCAN_lowest_sites": {"cell 1": {"from_its_crystal_eV": 1.33, "charge_correction_in_that_eV": 0.52, "film's_bonds_changed": {"broken": {"Al–O": 10}, "made": {"Al–O": 5}}, "neighbours_Å": "O 1.85, O 1.86, O 1.96, O 2.06", "guest's_Bader_charge_e": 1.24, "cell's_moment_μB": 2.0, "guest's_Hirshfeld_moment_μB": 1.66, "highest_filled_level": {"over_the_film's_valence_edge_eV": 0.11, "share_on_the_guest": 0.68}, "lowest_empty_level": {"over_the_film's_valence_edge_eV": 2.57, "share_on_the_guest": 0.79}}, "cell 2": {"charge_correction_in_that_eV": 0.78, "film's_bonds_changed": {"broken": {"Al–O": 7}, "made": {"Al–O": 5}}, "neighbours_Å": "O 1.95, O 1.96, O 2.00, O 2.11, O 2.13", "guest's_Bader_charge_e": 1.27, "cell's_moment_μB": 2.0, "guest's_Hirshfeld_moment_μB": 1.67, "highest_filled_level": {"over_the_film's_valence_edge_eV": -0.63, "share_on_the_guest": 0.65}, "lowest_empty_level": {"over_the_film's_valence_edge_eV": 2.04, "share_on_the_guest": 0.8}}, "cell 3": {"from_its_crystal_eV": 0.36, "charge_correction_in_that_eV": 0.6, "film's_bonds_changed": {"broken": {"Al–O": 8}, "made": {"Al–O": 11}}, "guest's_Bader_charge_e": 1.28, "cell's_moment_μB": 2.0, "guest's_Hirshfeld_moment_μB": 1.68, "highest_filled_level": {"over_the_film's_valence_edge_eV": -0.33, "share_on_the_guest": 0.66}, "lowest_empty_level": {"over_the_film's_valence_edge_eV": 2.38, "share_on_the_guest": 0.82}}, "cell 4": {"charge_correction_in_that_eV": 0.58, "film's_bonds_changed": {"broken": {"Al–O": 15}, "made": {"Al–O": 18}}, "neighbours_Å": "O 1.88, O 1.95, O 2.01, O 2.07", "guest's_Bader_charge_e": 1.28, "cell's_moment_μB": 2.0, "guest's_Hirshfeld_moment_μB": 1.7, "highest_filled_level": {"over_the_film's_valence_edge_eV": -0.59, "share_on_the_guest": 0.62}, "lowest_empty_level": {"over_the_film's_valence_edge_eV": 1.96, "share_on_the_guest": 0.85}}}}, "+3": {"mean_from_its_crystal_eV": {"r²SCAN": 3.32, "r²SCAN+rVV10": 3.13, "PBEsol": 3.46}, "mean_from_the_free_atom_eV": {"r²SCAN": -1.27, "r²SCAN+rVV10": -1.72, "PBEsol": -1.99, "HSE06": -1.18, "DD-PBE0": -1.42}, "r²SCAN_lowest_sites": {"cell 1": {"from_its_crystal_eV": 3.48, "charge_correction_in_that_eV": 1.34, "film's_bonds_changed": {"broken": {"Al–O": 10}, "made": {"Al–O": 5}}, "neighbours_Å": "O 1.73, O 1.83, O 1.90, O 2.04", "guest's_Bader_charge_e": 1.43, "cell's_moment_μB": 3.0, "guest's_Hirshfeld_moment_μB": 1.88, "lowest_empty_level": {"over_the_film's_valence_edge_eV": 0.26, "share_on_the_guest": 0.42}}, "cell 2": {"charge_correction_in_that_eV": 1.72, "film's_bonds_changed": {"broken": {"Al–O": 7}, "made": {"Al–O": 6}}, "neighbours_Å": "O 1.82, O 1.88, O 1.92, O 1.98, O 2.02", "guest's_Bader_charge_e": 1.42, "cell's_moment_μB": 1.0, "guest's_Hirshfeld_moment_μB": 0.93, "lowest_empty_level": {"over_the_film's_valence_edge_eV": -0.37, "share_on_the_guest": 0.45}}, "cell 3": {"from_its_crystal_eV": 2.06, "charge_correction_in_that_eV": 1.26, "film's_bonds_changed": {"broken": {"Al–O": 17}, "made": {"Al–O": 18}}, "neighbours_Å": "O 1.87, O 1.88, O 1.89, O 1.91, O 1.96", "guest's_Bader_charge_e": 1.43, "cell's_moment_μB": 1.0, "guest's_Hirshfeld_moment_μB": 0.88, "lowest_empty_level": {"over_the_film's_valence_edge_eV": 0.52, "share_on_the_guest": 0.48}}, "cell 4": {"charge_correction_in_that_eV": 1.92, "film's_bonds_changed": {"broken": {"Al–O": 6}, "made": {"Al–O": 5}}, "neighbours_Å": "O 1.76, O 1.77, O 1.88, O 1.90", "guest's_Bader_charge_e": 1.34, "cell's_moment_μB": 1.0, "guest's_Hirshfeld_moment_μB": 0.84, "lowest_empty_level": {"over_the_film's_valence_edge_eV": -0.95, "share_on_the_guest": 0.72}}}}}, "doubts": ["Some of these results are doubtful; see the notes after them."], "notes_on_the_results": {"doubts": ["At charge −1, the cells' sites rank quite differently in PBEsol than in r²SCAN, so the mean there is probably too high, and its levels unsure.", "At charge +1 in cell 3, the film ends 0.17 eV lower in r²SCAN once the guest is taken out again, and that gain isn't counted.", "At charge +1 in cell 4, the film ends 0.25 eV lower in r²SCAN once the guest is taken out again, and that gain isn't counted.", "At charge +2 in cell 3, the film ends 0.17 eV lower in r²SCAN once the guest is taken out again, and that gain isn't counted.", "At charge +2, the cells' sites rank quite differently in DD-PBE0 than in r²SCAN, so the mean there is probably too high, and its levels unsure.", "At charge +3 in cell 2, the charge may only just stay at the guest, as it didn't in the search's first look, which can have been at another site.", "At charge +3 in cell 4, the film ends 0.25 eV lower in r²SCAN once the guest is taken out again, and that gain isn't counted.", "At charge +3, the cells' sites rank quite differently in PBEsol and DD-PBE0 than in r²SCAN, so the mean there is probably too high, and its levels unsure."]}, "run_times": ["the guest's starting places, by geometry alone, 4 runs: 7 to 9 s each on 4 vCPUs (Intel Xeon).", "relaxations with a learned potential, and not DFT, 40 runs (111 atoms): 5 to 18 s each on one shared H100.", "relaxations at each charge, in r²SCAN at the searches' cutoff, in our DFT code, 4 runs (111 atoms): 1,882 to 4,512 s each on 16 vCPUs (Intel Xeon).", "relaxations at each charge, in r²SCAN at the searches' cutoff, in our DFT code, 22 runs (111 atoms): 279 to 5,140 s each on 4 vCPUs (AMD EPYC 9755, Intel Xeon).", "relaxations of the film with the guest taken out, in r²SCAN at the searches' cutoff, in our DFT code, 14 runs (110 atoms): 82 to 381 s each on 4 vCPUs (AMD EPYC 9755).", "single points in r²SCAN, with the search for lower states, in our DFT code, 14 runs (110 atoms): 35 to 135 s each on 8 vCPUs (AMD EPYC 9755).", "single points in r²SCAN, then r²SCAN+rVV10, then PBEsol, with the search for lower states, in our DFT code, 24 runs (110 to 111 atoms): 32 to 356 s each on 8 vCPUs (AMD EPYC, AMD EPYC 9755, Intel Xeon).", "single points in HSE06, then DD-PBE0, with the search for lower states, in our DFT code, 4 runs (110 atoms): 12 to 19 s each on one H200.", "single points in HSE06, then DD-PBE0, with the search for lower states, in our DFT code, 3 runs (111 atoms): 472 to 997 s each on 16 vCPUs (AMD EPYC, Intel Xeon).", "single points in HSE06, then DD-PBE0, with the search for lower states, in our DFT code, 17 runs (111 atoms): 26 to 51 s each on one H100.", "the free atom in r²SCAN, in our DFT code (1 atoms): 366 s on 8 vCPUs (AMD EPYC).", "the free atom in r²SCAN+rVV10, in our DFT code (1 atoms): 402 s on 8 vCPUs (AMD EPYC).", "the free atom in PBEsol, in our DFT code (1 atoms): 344 s on 8 vCPUs (AMD EPYC).", "the free atom in HSE06, in our DFT code (1 atoms): 171 s on 8 vCPUs (AMD EPYC).", "the free atom in DD-PBE0, in our DFT code (1 atoms): 148 s on 8 vCPUs (AMD EPYC).", "the guest's own crystal, relaxed in r²SCAN, in our DFT code (1 atoms): 9 s on 8 vCPUs (AMD EPYC).", "the guest's own crystal, relaxed in r²SCAN+rVV10, in our DFT code (1 atoms): 8 s on 8 vCPUs (AMD EPYC).", "the guest's own crystal, relaxed in PBEsol, in our DFT code (1 atoms): 8 s on 8 vCPUs (AMD EPYC)."]}